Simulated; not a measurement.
{"formula": "Cs4KNaSb2", "space_group": "P-6m2", "property": "refractive index and optical absorption", "method": {"name": "r²SCAN+rVV10 by independent particles, moved to HSE06's gap, without excitons, local fields, phonons or spin–orbit coupling", "program": "dft", "known_error": "In our tests on 54 crystals with direct gaps over 1.2 eV, it missed the refractive index measured below the gap by 3% on average, while Abbe numbers were about a quarter too high, and absorption near the edge was often only half the measured."}, "notes": ["If p, d or f levels of Sb form a band edge, spin–orbit coupling mixes them, which can brighten a weak or forbidden transition, though not one that parity forbids, and can shrink the spread between polarisations.", "The remaining notes are on the crystal's structure and ground state.", "Without spin–orbit coupling, a narrow gap in r²SCAN+rVV10 of a compound of Sb, Te, Hg or Tl can be too wide as well as too narrow."], "caution": "Some of these results are doubtful; see the notes after them.", "structure": {"cell": {"a": 5.997, "c": 12.056}, "sites": [["Cs", "2g", 0, 0, 0.3358], ["Cs", "2h", "1/3", "2/3", 0.1654], ["K", "1e", "2/3", "1/3", 0], ["Na", "1f", "2/3", "1/3", 0.5], ["Sb", "1a", 0, 0, 0], ["Sb", "1d", "1/3", "2/3", 0.5]], "relaxed_in": "r²SCAN+rVV10", "starting_structure": "a calculated one from the Open Quantum Materials Database"}, "values": {"refractive_index_at_long_wavelengths": 2.59, "electronic_permittivity": 6.71, "refractive_index_at_589_nm": 2.87, "refractive_index_at_589_nm_by_polarisation": {"across c": 2.63, "along c": 3.33}, "birefringence_at_long_wavelengths": 0.026, "birefringence_at_589_nm": 0.708, "abbe_number": null, "onset_of_direct_absorption_at_1_per_μm_eV": 1.27, "onset_above_band_gap_eV": 0.45, "onset_of_direct_absorption_at_10_per_μm_eV": 1.7, "direct_absorption_at_589_nm_per_μm": 26, "efficiency_of_an_ideal_solar_cell_0.5_μm_thick_by_direct_absorption_percent": 18.7}, "ground_state": {"method": "r²SCAN+rVV10", "program": "dft", "energy_above_hull_meV_per_atom": 20, "magnetic_order": "none"}, "notes_on_the_results": {"notes": ["Every transition is moved up by 0.23 eV, which makes the least direct gap 0.96 eV, as in HSE06. The band gap in HSE06 is 0.82 eV, and without phonons nothing is absorbed between the two.", "The transition across r²SCAN+rVV10's least direct gap, at Γ, is forbidden or nearly so: its Kane energy 2|p|²/m is under 0.01 eV. The first transition at that point whose mean Kane energy is 1 eV or more lies 0.19 eV higher.", "Direct absorption that is under 1 per μm, but can still matter in a thick piece, begins at the least direct gap of 0.96 eV.", "Some polarisation reaches 1 per μm at 1.18 eV, and at 1.29 eV all of them do, a spread of 0.11 eV. By axis, it is first reached at 1.29 eV across c and 1.18 eV along c.", "Up to 8 eV, the mean ε₂, smoothed by 0.1 eV, has peaks of 8.5 at 2.2 eV, 7.8 at 3.2 eV, 8.1 at 3.9 eV and 2.3 at 6.4 eV.", "Light of 589 nm lies above the direct gap, so the index there is the real part of a complex one, which we haven't tested and which can change fast with the wavelength. The mean index doesn't rise from 656 nm to 486, where it is 3.58 and 1.95, so it has no Abbe number.", "Sunlight (AM1.5G) offers 53.3 mA/cm² above the band gap of 0.82 eV, of which a film 500 nm thick on a mirror, with no reflection at its front, absorbs 38.5 by direct transitions. With only the radiative loss of a perfect absorber with that gap, a film's efficiency would be 18.7%.", "Spin–orbit coupling, which is left out, narrows the least direct gap by 0.17 eV, and may move the onsets by as much.", "The onsets share the error of HSE06's gap. In our tests on 27 semiconductors to which it gave under 1 eV, HSE06 missed the measured gap by 0.2 eV on average."]}, "run_times": {"this_property": ["HSE06 single point with band energies (8 atoms, 75 k-points, bands at 5 k-points): 28 s on 16 vCPUs (AMD EPYC).", "r²SCAN+rVV10 single point with independent-particle optics (8 atoms, 108 k-points, 104 bands, k·p interpolation between the k-points): 61 s on 4 vCPUs (Intel Xeon).", "r²SCAN+rVV10 single point with independent-particle optics (8 atoms, 108 k-points, 1 k-point for the optics, 16 empty bands): 35 s on 4 vCPUs (Intel Xeon).", "Together these used 14 vCPU-minutes."]}}